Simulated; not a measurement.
{"formula": "Y4Ni3Cu", "space_group": "Pmm2", "property": "orbital make-up of the electronic states", "method": {"name": "r²SCAN, with Löwdin's projections of the states", "program": "our DFT code", "known_error": "In our tests on 61 crystals, our DFT code and VASP agreed within 0.05 eV on a centre and 1 point on a share nine times in ten, but another choice of orbitals often changes a share by 10 to 60% of itself, and typically moves a centre by 0.1 eV, or by 0.3 for an early metal's d and 0.7 for a metal's p."}, "notes": ["Our DFT code projects the states on free atoms' orbitals, made orthogonal by Löwdin's method, and our own script averages over energy, so counts and shares are approximate.", "A shell's centre is the mean energy of the middle 80% of its filled states, over all its element's atoms, and its marks are the means around their 10% and 90% points. Its count includes its share of the bonds, so a formally empty shell has one too.", "Energies are from the Fermi level, and states are counted down to −12 eV, or −17 for Y 4d. A shell may have gaps between its marks, so its centre is a mean and needn't be a level. Weight in a distant band can pull a mark far out, and the centre too.", "Densities of states are of both spins, and are converged to about 5%, except beside narrow peaks and in dips. Those at the Fermi level are averaged over about 0.1 eV, so beside a steep edge they take in its tail.", "The rest of the states lies in shells that aren't named, such as most elements' outer s, or in no orbital, as between the atoms. Most metals' empty p shells aren't projected on, so their neighbours' counts and shares take in part of that weight.", "The d shell of Y is wide enough to take in part of the neighbours' states, so its weight in the filled states and at the Fermi level can be too high."], "values": {"filled_shells": {"Y 4d": {"electrons_per_atom": 2.1, "centre_eV": -1.93, "lower_mark_eV": -3.8, "upper_mark_eV": -0.3}, "Ni 3d": {"electrons_per_atom": 8.9, "centre_eV": -1.78, "lower_mark_eV": -2.6, "upper_mark_eV": -1.1}, "Cu 3d": {"electrons_per_atom": 9.7, "centre_eV": -3.48, "lower_mark_eV": -3.8, "upper_mark_eV": -2.6}}, "states_at_the_fermi_level_per_eV_per_atom": 0.71, "mean_states_per_eV_per_atom_in_ranges_from_the_fermi_level": {"−1.5 to 0 eV": 1.18, "−0.3 to 0 eV": 0.71, "0 to 0.3 eV": 0.67, "0 to 1.5 eV": 0.92}, "shares_at_the_fermi_level_percent": {"Y 4d": 59, "Ni 3d": 17, "Cu 3d": 1, "the rest": 22}, "states_at_the_fermi_level_per_eV_per_atom_of_its_element": {"Y 4d": 0.84, "Ni 3d": 0.33, "Cu 3d": 0.068}}, "structure": {"cell": {"a": 3.754, "b": 4.263, "c": 10.187}, "sites": [["Y", "1a", 0, 0, 0], ["Y", "1b", 0, 0.5, 0.2851], ["Y", "1c", 0.5, 0, 0.5023], ["Y", "1d", 0.5, 0.5, 0.774], ["Ni", "1a", 0, 0, 0.7106], ["Ni", "1b", 0, 0.5, 0.5696], ["Ni", "1c", 0.5, 0, 0.2096], ["Cu", "1d", 0.5, 0.5, 0.0723]], "relaxed_in": "r²SCAN", "starting_structure": "a calculated one from the Alexandria database"}, "ground_state": {"method": "r²SCAN", "program": "our DFT code", "energy_above_hull_meV_per_atom": 3, "magnetic_order": "none"}, "notes_on_the_results": {"notes": ["Within 1.5 eV of the Fermi level the density of states, per eV and atom and averaged over about 0.1 eV, is highest (2.75) at −1.35 eV. It stays above half of that from −2.58 to −1.07 eV, which reaches beyond those 1.5 eV. Within 1.5 eV of the Fermi level it is lowest (0.39) at −0.90 eV."]}, "run_times": {"this_property": ["Our DFT code, r²SCAN single point with density of states (8 atoms, 320 k-points, 2,016-point k-mesh for the density of states): 54 s on 16 vCPUs (AMD EPYC)."]}}